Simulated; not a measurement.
{"material": "amorphous SiO₂/largely crystalline HfO₂ with an oxide layer of 75% Eu and 25% Pr", "family": "dipole layers between amorphous silica and largely crystalline hafnia", "design": {"dopant": "Eu", "codopant": "Pr", "share": 25}, "added_cations_1e14_per_cm2": {"Eu": 5.44, "Pr": 1.81}, "method": "Learned potentials made this structure. NEP89 quenched the two films, and PET-MAD relaxed them, and then, with every mass set to 25 u, melted the middle of the stack at 5000 K, held it at 3200 K for 4.5 ps, cooled it to 1400 K in 9 ps and then to 100 K, and relaxed it. r²SCAN in VASP at 420 eV (PAW, Γ point, dipole correction) then relaxed it for up to 12 steps, towards 0.12 eV/Å. Atoms tagged 0 stayed where the potentials put them, and those tagged 2 moved as one body. A threshold shift is the vacuum step of a blank, which is the same stack with a layer of HfO₂, less this stack's. The learned potential is poor for open 4f shells, so it melted Y in place of Eu, and only the DFT relaxation tells the two apart. There Eu is trivalent, with its 4f electrons held in the core, so their levels are left out of the gap. The learned potential is poor for open 4f shells, so it melted La in place of Pr, and only the DFT relaxation tells the two apart. There Pr is trivalent, with its 4f electrons held in the core, so their levels are left out of the gap. Our DFT code has no PAW file of Eu, Gd or Yb with 4f in the core, so VASP calculated these cells. The undoped ones are our DFT code's.", "check_against_measurements": "This method missed its check: for six elements, differences between mean shifts were 0.32 V off, where 0.25 was allowed and predicting no change gives 0.44. That supports a large change's direction, and not its size. The other quantities are unchecked. No measured shift was compared for Eu. No measured shift was compared for Pr.", "limits": "There is no silicon channel, gate metal or fixed charge, and the layer was put at the interface by hand. The potentials have no explicit long-range electrostatics. PET-MAD's energies favour large dipoles more than r²SCAN's do, so it probably exaggerates differences between layers. The slab's free faces can set its gap. The melt's height is fixed by an assumed volume for each oxide, which the added thickness mostly repeats.", "note": "This is one small glass. Its step scatters from glass to glass by 0.6 to 1.2 V, depending on the layer, so only the mean of many is a prediction. A state's shares are of its weight inside VASP's PAW spheres, and another division would give other shares.", "caution": "Some of these results are doubtful; see the notes after them.", "zero_of_the_shifts": "The blank only adds HfO₂ to HfO₂, which should shift nothing, yet its vacuum step lies 0.26 ± 0.05 V from that of the stack with no layer, for an unknown cause. So the zero of these shifts is unsure by about that much, and those from the blank were mostly more negative than the measured ones.", "threshold_shift_of_all_cells_V": {"mean": -0.383, "standard_error": 0.066, "cells": 128, "mean_from_the_stack_with_no_layer": -0.118}, "r2SCAN": {"vacuum_step_hafnia_less_silica_eV": -1.656, "slab_gap_eV": 3.906, "highest_filled_state_shares": {"O": 0.96, "Si": 0.02, "Hf": 0.0, "Pr": 0.0, "Eu": 0.02}, "lowest_empty_state_shares": {"O": 0.17, "Si": 0.0, "Hf": 0.82, "Pr": 0.0, "Eu": 0.01}, "threshold_shift_V": 0.228, "largest_force_left_eV_per_angstrom": 0.123, "dopants": {"Eu": {"effective_coordination_number": 5.15, "oxygen_bond_angstrom": 2.299, "share_of_its_oxygens_on_Si": 0.67, "share_of_its_oxygens_on_Hf": 0.43}, "Pr": {"effective_coordination_number": 6.56, "oxygen_bond_angstrom": 2.434, "share_of_its_oxygens_on_Si": 0.54, "share_of_its_oxygens_on_Hf": 0.62}}, "Si_O_Si_bridges": 36, "oxygens_on_one_Si": 24, "O_O_bonds": 0}, "structure_from_the_learned_potentials": {"cell_angstrom": [10.5, 10.5, 29.0], "elements": "O Si Si Si O O O Si O O O Si Si O Si O Si Si Si O Si O O Si O O O Si Si O O O O O Si O O Si O O Si O O O O Si O O Si O O O O Si O Si O O O Si Si O O Si O O O O O O O O O O O O O O O Hf O O O Hf O O O Hf O O Hf O Hf O O O O Hf O O O Hf O O Hf O O Hf Hf Hf O O O Hf O Hf O O O O O Hf Hf Hf Hf O O O Hf Hf O O Hf O O O Hf Hf Hf O Hf O O O O O O Pr O Pr Eu O Eu O O O Eu Eu Eu Eu O O O O", "tags": "00111100000110111001000110100110001110100111110011010100111110001101111012212111111212121221211121122221122121122121221212122111122212221121222111111111111111111111", "positions_angstrom": [[3.377, 3.662, 5.729], [4.443, 4.417, 6.713], [6.808, 6.133, 8.906], [1.234, 2.212, 13.326], [9.838, 6.048, 13.623], [4.118, 9.965, 13.302], [4.053, 10.207, 8.178], [3.452, 9.07, 7.175], [10.32, 10.194, 5.542], [0.429, 7.787, 6.826], [9.6, 4.135, 7.04], [10.093, 2.885, 16.035], [5.038, 0.358, 9.34], [0.727, 4.237, 5.085], [4.498, 5.174, 14.868], [5.342, 1.97, 9.228], [1.505, 7.66, 11.08], [1.226, 7.245, 8.174], [0.24, 4.218, 8.159], [2.892, 5.244, 15.312], [5.361, 7.169, 6.657], [0.87, 9.965, 7.997], [9.397, 2.346, 5.052], [9.621, 7.642, 13.217], [0.577, 1.483, 9.875], [4.699, 8.564, 6.27], [6.835, 1.931, 12.891], [9.644, 3.925, 5.453], [10.428, 0.563, 8.672], [0.41, 8.041, 12.246], [9.252, 10.243, 9.389], [4.219, 6.012, 6.59], [7.773, 5.666, 7.685], [6.551, 6.678, 5.665], [10.373, 2.674, 10.716], [4.252, 3.532, 10.978], [10.251, 3.886, 9.65], [0.819, 9.331, 6.497], [2.817, 2.649, 13.462], [2.749, 7.837, 8.012], [1.814, 3.294, 5.932], [7.509, 6.859, 10.141], [8.93, 2.371, 11.356], [0.94, 0.695, 13.091], [9.531, 4.452, 15.874], [4.187, 9.271, 11.792], [6.019, 4.172, 6.32], [0.948, 5.666, 8.27], [7.853, 3.075, 12.394], [7.152, 4.402, 11.882], [9.992, 1.498, 7.419], [4.618, 5.674, 13.326], [1.41, 1.772, 5.521], [4.978, 3.543, 9.525], [2.364, 9.515, 6.046], [7.235, 5.285, 6.175], [4.371, 0.19, 10.899], [0.855, 3.147, 11.986], [0.772, 7.829, 9.643], [10.408, 7.388, 17.235], [8.915, 4.995, 14.454], [4.112, 3.984, 8.237], [5.928, 7.349, 8.185], [10.37, 1.303, 5.838], [6.058, 4.795, 9.486], [7.478, 5.796, 14.625], [1.483, 3.366, 7.53], [8.739, 3.581, 13.69], [6.39, 10.062, 9.379], [2.041, 6.178, 11.246], [2.691, 8.728, 11.441], [8.346, 4.826, 5.059], [2.037, 9.129, 19.618], [3.491, 5.379, 22.131], [10.49, 0.128, 22.128], [8.626, 1.606, 20.164], [6.99, 7.906, 21.941], [5.29, 6.632, 20.289], [8.229, 7.906, 12.458], [3.625, 2.634, 19.709], [5.233, 1.349, 20.304], [6.563, 6.909, 18.053], [0.518, 2.661, 17.374], [10.491, 3.905, 23.516], [1.841, 6.586, 20.381], [8.739, 2.611, 23.888], [8.409, 6.259, 20.351], [1.741, 1.241, 22.41], [6.893, 4.15, 18.041], [5.24, 7.863, 23.896], [3.491, 3.903, 23.513], [3.145, 1.282, 18.167], [5.242, 1.24, 22.41], [0.167, 0.147, 18.696], [9.739, 4.075, 19.482], [6.135, 8.734, 15.496], [3.489, 2.652, 21.927], [6.831, 0.341, 19.611], [1.84, 3.794, 19.479], [1.744, 5.051, 23.947], [3.491, 0.125, 22.125], [8.741, 6.497, 22.428], [1.74, 2.611, 23.881], [4.869, 1.076, 15.246], [3.75, 8.015, 19.725], [8.741, 10.308, 23.944], [10.492, 5.381, 22.135], [7.101, 7.668, 19.824], [10.49, 9.16, 23.523], [2.055, 10.209, 17.787], [2.314, 0.172, 15.806], [5.241, 2.61, 23.882], [10.483, 2.656, 21.929], [7.005, 7.131, 16.131], [5.241, 5.05, 23.946], [10.452, 9.163, 20.037], [10.482, 7.907, 21.942], [8.738, 7.864, 23.903], [8.961, 7.294, 16.614], [6.989, 2.654, 21.928], [4.047, 3.673, 17.841], [8.74, 1.244, 22.413], [2.761, 6.965, 16.505], [5.243, 6.492, 22.424], [6.992, 3.903, 23.516], [8.365, 9.302, 19.886], [5.153, 4.031, 20.097], [1.766, 1.457, 20.371], [5.192, 5.17, 18.488], [3.491, 9.159, 23.52], [6.993, 5.379, 22.133], [1.742, 10.306, 23.941], [0.164, 2.236, 19.442], [5.24, 10.306, 23.942], [1.738, 7.864, 23.895], [8.743, 5.052, 23.948], [4.379, 9.649, 15.454], [0.756, 5.392, 19.283], [6.991, 9.158, 23.522], [6.648, 0.787, 17.813], [1.741, 6.493, 22.424], [6.992, 0.126, 22.128], [3.488, 7.904, 21.939], [5.545, 9.144, 19.704], [1.058, 8.407, 16.672], [8.91, 1.848, 15.999], [0.91, 6.035, 17.295], [2.968, 2.608, 16.111], [5.4, 8.253, 11.634], [6.76, 2.414, 16.272], [7.856, 9.052, 10.396], [3.085, 8.108, 14.897], [1.319, 9.41, 14.196], [3.536, 6.52, 18.333], [3.648, 8.895, 17.398], [4.994, 3.653, 14.979], [4.773, 1.622, 12.981], [2.925, 4.623, 12.228], [7.614, 3.936, 20.101], [6.566, 6.4, 12.231], [5.09, 6.13, 16.072], [9.888, 8.604, 14.45], [10.26, 7.593, 18.854], [0.706, 2.764, 14.79]]}, "structure_after_r2SCAN": {"cell_angstrom": [10.5, 10.5, 29.0], "elements": "O Si Si Si O O O Si O O O Si Si O Si O Si Si Si O Si O O Si O O O Si Si O O O O O Si O O Si O O Si O O O O Si O O Si O O O O Si O Si O O O Si Si O O Si O O O O O O O O O O O O O O O Hf O O O Hf O O O Hf O O Hf O Hf O O O O Hf O O O Hf O O Hf O O Hf Hf Hf O O O Hf O Hf O O O O O Hf Hf Hf Hf O O O Hf Hf O O Hf O O O Hf Hf Hf O Hf O O O O O O Pr O Pr Eu O Eu O O O Eu Eu Eu Eu O O O O", "tags": "00111100000110111001000110100110001110100111110011010100111110001101111012212111111212121221211121122221122121122121221212122111122212221121222111111111111111111111", "positions_angstrom": [[3.377, 3.662, 5.729], [4.443, 4.417, 6.713], [6.818, 6.152, 8.879], [1.375, 2.117, 13.179], [10.163, 5.981, 13.68], [4.317, 9.981, 13.197], [4.053, 10.207, 8.178], [3.452, 9.07, 7.175], [10.32, 10.194, 5.542], [0.429, 7.787, 6.826], [9.6, 4.135, 7.04], [10.334, 2.747, 15.908], [5.126, 0.377, 9.238], [0.727, 4.237, 5.085], [4.711, 5.085, 14.666], [5.406, 2.005, 9.184], [1.687, 7.644, 10.977], [1.226, 7.245, 8.174], [0.24, 4.218, 8.159], [3.091, 5.149, 15.054], [5.361, 7.169, 6.657], [0.87, 9.965, 7.997], [9.397, 2.346, 5.052], [9.826, 7.53, 13.165], [0.684, 1.479, 9.808], [4.699, 8.564, 6.27], [7.192, 1.695, 13.202], [9.644, 3.925, 5.453], [10.428, 0.563, 8.672], [0.644, 7.861, 12.214], [9.281, 10.278, 9.447], [4.219, 6.012, 6.59], [7.773, 5.666, 7.685], [6.551, 6.678, 5.665], [10.45, 2.624, 10.671], [4.26, 3.492, 10.973], [10.24, 3.86, 9.646], [0.819, 9.331, 6.497], [2.958, 2.494, 13.325], [2.749, 7.837, 8.012], [1.814, 3.294, 5.932], [7.642, 6.828, 10.058], [9.038, 2.204, 11.319], [0.99, 0.635, 12.876], [9.717, 4.296, 15.802], [4.367, 9.27, 11.706], [6.019, 4.172, 6.32], [0.948, 5.666, 8.27], [8.031, 2.848, 12.44], [7.03, 3.957, 11.883], [9.992, 1.498, 7.419], [4.79, 5.671, 13.158], [1.41, 1.772, 5.521], [4.986, 3.558, 9.526], [2.364, 9.515, 6.046], [7.235, 5.285, 6.175], [4.54, 0.189, 10.82], [0.945, 3.129, 11.914], [0.805, 7.862, 9.637], [10.646, 7.265, 16.974], [9.167, 4.914, 14.398], [4.112, 3.984, 8.237], [5.928, 7.349, 8.185], [10.37, 1.303, 5.838], [6.024, 4.878, 9.566], [7.699, 5.655, 14.469], [1.483, 3.366, 7.53], [9.038, 3.586, 13.498], [6.486, 10.098, 9.2], [2.329, 6.194, 10.959], [2.85, 8.729, 11.399], [8.346, 4.826, 5.059], [2.282, 9.002, 19.378], [3.767, 5.262, 21.823], [10.766, 0.011, 21.82], [8.906, 1.476, 19.904], [7.266, 7.79, 21.633], [5.549, 6.538, 20.003], [8.426, 7.641, 12.401], [3.881, 2.553, 19.424], [5.52, 1.26, 20.016], [6.822, 6.776, 17.8], [0.828, 2.525, 17.191], [10.767, 3.788, 23.209], [2.088, 6.463, 20.097], [9.015, 2.494, 23.58], [8.694, 6.164, 20.057], [2.016, 1.125, 22.103], [7.045, 4.007, 17.653], [5.515, 7.747, 23.588], [3.767, 3.787, 23.206], [3.459, 1.182, 17.923], [5.518, 1.124, 22.103], [0.426, 0.044, 18.477], [9.999, 3.946, 19.165], [6.343, 8.665, 15.33], [3.765, 2.536, 21.619], [7.095, 0.215, 19.333], [2.073, 3.682, 19.304], [2.02, 4.935, 23.64], [3.766, 0.009, 21.817], [9.016, 6.38, 22.12], [2.015, 2.494, 23.573], [5.055, 1.033, 15.131], [4.028, 7.938, 19.432], [9.017, 10.191, 23.637], [10.767, 5.264, 21.827], [7.368, 7.558, 19.548], [10.765, 9.044, 23.215], [2.306, 10.154, 17.604], [2.541, 0.101, 15.636], [5.516, 2.493, 23.575], [10.759, 2.54, 21.622], [7.219, 7.05, 15.907], [5.517, 4.934, 23.638], [10.706, 9.035, 19.772], [10.757, 7.791, 21.634], [9.014, 7.748, 23.595], [9.192, 7.137, 16.361], [7.265, 2.538, 21.62], [4.163, 3.651, 17.599], [9.016, 1.127, 22.105], [2.989, 6.883, 16.274], [5.518, 6.376, 22.116], [7.268, 3.786, 23.208], [8.623, 9.181, 19.597], [5.398, 3.937, 19.797], [2.059, 1.315, 20.081], [5.408, 5.066, 18.188], [3.766, 9.043, 23.212], [7.268, 5.263, 21.825], [2.018, 10.19, 23.634], [0.428, 2.123, 19.234], [5.515, 10.189, 23.634], [2.014, 7.748, 23.587], [9.018, 4.936, 23.641], [4.604, 9.596, 15.289], [0.997, 5.269, 19.024], [7.266, 9.042, 23.214], [6.928, 0.682, 17.552], [2.017, 6.377, 22.117], [7.267, 0.009, 21.82], [3.764, 7.787, 21.631], [5.826, 9.034, 19.413], [1.307, 8.287, 16.425], [9.183, 1.685, 15.843], [1.161, 5.918, 17.038], [3.188, 2.484, 15.876], [5.607, 8.276, 11.527], [7.009, 2.247, 15.932], [7.854, 9.053, 10.434], [3.367, 8.03, 14.708], [1.527, 9.355, 13.999], [3.787, 6.446, 18.07], [3.872, 8.822, 17.21], [5.19, 3.552, 14.689], [5.022, 1.716, 12.807], [2.928, 4.668, 12.251], [7.847, 3.801, 19.751], [6.724, 6.148, 12.058], [5.319, 6.022, 15.86], [10.029, 8.602, 14.312], [10.512, 7.484, 18.587], [0.918, 2.688, 14.65]]}, "notes_on_the_results": {"known_limit": "Where our DFT code holds a lanthanide's 4f shell in the core, it uses pslibrary's PAW files with an added f projector. That projector was set by agreement with VASP, so a repeat in VASP isn't wholly independent. "}, "run_times": ["melt and quench of 2 cells with the learned potential PET-MAD, 64 runs (164 atoms): 2,054 to 5,279 s each on 4 vCPUs (AMD EPYC, Intel Xeon).", "r²SCAN relaxation in VASP, 128 runs (164 atoms): 1,186 to 5,922 s each on 16 vCPUs (AMD EPYC, Intel Xeon).", "HSE06 single point in VASP, 4 runs (164 atoms): 1,214 to 2,394 s each on 16 vCPUs (AMD EPYC)."]}